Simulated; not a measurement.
{"formula": "CoFeS3", "space_group": "Cmc2_1", "property": "band gap", "method": {"name": "HSE06, without phonons or spin–orbit coupling", "program": "dft", "known_error": "In our tests on 44 magnetic insulators of 3d metals, HSE06 missed the measured gap, mostly an edge of absorption, by 0.7 eV on average, and was usually too wide."}, "notes": ["Whether the gap is direct is judged in the zone of the magnetic cell, which is twice as large as the crystal's primitive cell and folds its bands.", "If this gap lies between the filled and the empty d levels of Fe, HSE06 may overstate it, since in pyrite it sets such levels over 1 eV farther apart than GW does (Zhang and Jiang, 2021, Front. Chem. 9, 747972).", "HSE06 can open a false gap in a magnetic chalcogenide, pnictide or intermetallic compound of V, Cr, Fe, Co or Ni that is really a metal, or make a real gap far too wide: in one of our tests three times the measured one.", "The remaining notes are on the crystal's structure and ground state.", "Without a U, r²SCAN can turn an insulating sulfide or selenide with moments into a metal, as r²SCAN did GaV₄S₈ in our tests, though most such metals had no gap in HSE06 either.", "r²SCAN can give a metal moments that are too large, or that the real one lacks, and can choose the wrong order."], "structure": {"cell": {"a": 3.312, "b": 17.487, "c": 4.623}, "sites": [["Co", "4a", 0, 0.0226, 0], ["Fe", "4a", 0, 0.3266, 0.0095], ["S", "4a", 0, 0.1341, 0.2157], ["S", "4a", 0, 0.2105, 0.8112], ["S", "4a", 0, 0.4446, 0.1977]], "relaxed_in": "r²SCAN", "starting_structure": "a calculated one from the Alexandria database"}, "values": {"band_gap_eV": 0.05, "gap_type": "indirect, but nearly direct", "least_direct_gap_eV": 0.07}, "ground_state": {"method": "r²SCAN", "program": "dft", "energy_above_hull_meV_per_atom": 118, "band_gap_eV": 0.0, "magnetic_order": "antiferromagnetic"}, "run_times": {"this_property": ["HSE06 single point with band energies, 5 runs (20 atoms, 64 k-points, spin-polarised): from 2.3 min (bands at 14 k-points) to 3.4 min (bands at 15 k-points) on 16 vCPUs (AMD EPYC), summing to 14 min.", "HSE06 single point with band energies (20 atoms, 64 k-points, bands at 11 k-points, spin-polarised): 89 s on 32 vCPUs (AMD EPYC).", "PBEsol+U single point, 2 runs (20 atoms, 12 k-points, spin-polarised): 10 to 11 s each on 4 vCPUs (AMD EPYC).", "PBEsol+U search for the lowest filling of the orbitals (20 atoms, 12 k-points, spin-polarised, light settings): 4.5 min on 4 vCPUs (AMD EPYC).", "Together these used 4.8 vCPU-hours."]}}